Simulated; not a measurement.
{"formula": "La3Fe7Al2", "space_group": "R-3m", "property": "relaxed structure and formation energy", "method": {"name": "r²SCAN", "program": "dft", "known_error": "On magnetic metals in our tests, it missed measured formation enthalpies by 0.08 eV per atom and volumes by 2% on average. Its competing phases and elements may have used any of our builds. Put on one zero, their energies agreed within 0.13 meV per atom in nine of ten, but about one magnetic run in fifty ended in another state."}, "notes": ["The hull is built from a list of measured and predicted phases of these elements, in the same method. Most of those were relaxed by a learned potential and then loosely by DFT, which in a few left the potential's cell as it was.", "In our tests the cohesive energies of 22 transition metals missed by 0.4 eV per atom on average, and a compound carries its elements' errors in proportion.", "The states at the Fermi level are averaged over about 0.1 eV.", "A label such as La1 counts that element's sites, in the structure's order.", "The formation energy is relative to double hcp La, ferromagnetic bcc Fe and fcc Al.", "Our list of phases has no other structure of this formula, so none was compared.", "r²SCAN puts the magnetic metals Cr, Fe and Co too low in energy beside many of their compounds, so one that has been made can seem unstable, most of all where that element is among its competing phases. In our tests, the formation energies of CoSb, Co₂P, Zr₂Co, HfCo₂, FeGe, FeSi and Cr₃Si lay about 0.1 to 0.2 eV per atom above measured ones, but those of Pt's alloys with Cr or Fe (CrPt₃, FePt, FePt₃ and Fe₃Pt) lay about as far below.", "r²SCAN can give a metal moments that are too large, or that the real one lacks, and can choose the wrong order."], "caution": "Some of these results are doubtful; see the notes after them.", "values": {"formation_energy_eV_per_atom": 0.016, "energy_above_hull_meV_per_atom": 175, "cohesive_energy_eV_per_atom": 4.29, "band_gap_eV": 0.0, "states_at_fermi_level_per_eV_per_atom": 0.72, "unenhanced_sommerfeld_coefficient_mJ_per_K2_per_mol_of_atoms": 1.69, "density_g_per_cm3": 6.79, "volume_Å3_per_atom": 17.56, "magnetic_order": "antiferromagnetic", "kind_of_order_is_decided_in_this_method": true, "net_moment_μB_per_formula_unit": 0.0, "dimensions_of_bonding": 3, "is_polar": false, "nearest_neighbours_Å": {"Fe–Fe": 2.51, "Fe–Al": 2.56, "La–Fe": 3.08, "La–Al": 3.1}, "neighbours": {"La1": "6 Al at 3.10 Å, 12 Fe at 3.38 Å and 2 La at 3.57 Å", "La2": "12 Fe (6 at 3.08, 3 at 3.16 and 3 at 3.28 Å) and 4 La (3 at 3.37 and 1 at 3.57 Å)", "Fe1": "6 Fe at 2.61 Å and 6 La at 3.16 Å [icosahedron]", "Fe2": "5 Fe (2 at 2.51, 1 at 2.61 and 2 at 2.85 Å), 2 Al at 2.56 and 2.60 Å and 5 La (2 at 3.08, 1 at 3.28 and 2 at 3.38 Å) [icosahedron]", "Al": "6 Fe (3 at 2.56 and 3 at 2.60 Å), 3 La at 3.10 Å and 3 Al at 3.10 Å"}, "lowest_mixture_of_other_formulas": [{"formula": "Fe", "share_of_atoms": 0.583}, {"formula": "LaAl", "space_group": "Cmcm", "share_of_atoms": 0.25, "formation_energy_eV_per_atom": -0.466, "structure_is_from": "the Materials Project"}, {"formula": "La3Al", "space_group": "P6_3/mmc", "share_of_atoms": 0.167, "formation_energy_eV_per_atom": -0.259, "structure_is_from": "the Materials Project"}], "energy_above_that_mixture_meV_per_atom": 175}, "structure": {"cell": {"a": 5.359, "c": 25.425}, "sites": [["La", "3a", 0, 0, 0], ["La", "6c", 0, 0, 0.1406], ["Fe", "3b", 0, 0, 0.5], ["Fe", "18h", 0.156, 0.844, 0.4145], ["Al", "6c", 0, 0, 0.3295]], "relaxed_in": "r²SCAN", "before_relaxation": {"source": "a guess, made by putting other elements into a structure that a learned potential had relaxed, and scaling its cell", "space_group": "R-3m", "cell": {"a": 5.511, "c": 22.896}, "sites": [["La", "3a", 0, 0, 0], ["La", "6c", 0, 0, 0.146], ["Fe", "3b", 0, 0, 0.5], ["Fe", "18h", 0.1629, 0.8371, 0.3979], ["Al", "6c", 0, 0, 0.33]]}}, "notes_on_the_results": {"notes": ["DFT reaches this structure both by itself and after a learned potential has taken the relaxation's first steps. No distortion of lower symmetry was looked for, except any that an order of spins or orbitals brings, so the crystal may be unstable against one.", "The crystal's relaxation moved far from the starting structure."]}, "run_times": {"relaxation_and_ground_state": ["The learned potential PET-OMat, first guess at the structure, which DFT may not use (12 atoms): 11 s on 4 vCPUs (AMD EPYC).", "r²SCAN single point, 4 runs (12 atoms, spin-polarised): from 21 s (49 k-points) to 49 s (242 k-points, light settings) on 4 vCPUs (AMD EPYC), summing to 2.4 min.", "r²SCAN relaxation, 7 runs (spin-polarised): from 7 s (12 atoms, 108 k-points, 2 steps) to 58 s (12 atoms, 196 k-points, 9 steps) on 16 vCPUs (AMD EPYC), summing to 2.8 min.", "r²SCAN single point, 7 runs (12 atoms, light settings): from 12 s (242 k-points) to 37 s (245 k-points, spin-polarised) on 4 vCPUs (AMD EPYC), summing to 3.0 min.", "r²SCAN single point, 21 runs (spin-polarised): from 13 s (24 atoms, 121 k-points, light settings) to 58 s (12 atoms, 242 k-points, light settings) on 16 vCPUs (AMD EPYC), summing to 10 min.", "r²SCAN single point with band energies (24 atoms, 256 k-points, bands at 88 k-points, spin-polarised): 95 s on 16 vCPUs (AMD EPYC).", "Together these used 4.2 vCPU-hours."]}}